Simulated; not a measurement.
{"material": "amorphous SiO₂/largely crystalline HfO₂ with an oxide layer of 50% Tb and 50% W", "family": "dipole layers between amorphous silica and largely crystalline hafnia", "design": {"dopant": "W", "codopant": "Tb", "share": 50}, "added_cations_1e14_per_cm2": {"Tb": 3.63, "W": 3.63}, "method": "Learned potentials made this structure. NEP89 quenched the two films, and PET-MAD relaxed them, and then, with every mass set to 25 u, melted the middle of the stack at 5000 K, held it at 3200 K for 4.5 ps, cooled it to 1400 K in 9 ps and then to 100 K, and relaxed it. r²SCAN in our DFT code at 500 eV (PAW, Γ point, dipole correction) then relaxed it for up to 12 steps, towards 0.12 eV/Å. Atoms tagged 0 stayed where the potentials put them, and those tagged 2 moved as one body. The undoped stacks' and crystalline oxides' values were calculated beforehand in our DFT code, with the same PAW files. A threshold shift is the vacuum step of a blank, which is the same stack with a layer of HfO₂, less this stack's. The learned potential is poor for open 4f shells, so it melted Y in place of Tb, and only the DFT relaxation tells the two apart. There Tb is trivalent, with its 4f electrons held in the core, so their levels are left out of the gap.", "check_against_measurements": "This method missed its check: for six elements, differences between mean shifts were 0.32 V off, where 0.25 was allowed and predicting no change gives 0.44. That supports a large change's direction, and not its size. The other quantities are unchecked. No measured shift was compared for Tb. No measured shift was compared for W.", "limits": "There is no silicon channel, gate metal or fixed charge, and the layer was put at the interface by hand. The potentials have no explicit long-range electrostatics. PET-MAD's energies favour large dipoles more than r²SCAN's do, so it probably exaggerates differences between layers. The slab's free faces can set its gap. The melt's height is fixed by an assumed volume for each oxide, which the added thickness mostly repeats.", "note": "This is one small glass. Its step scatters from glass to glass by 0.6 to 1.2 V, depending on the layer, so only the mean of many is a prediction. A state's shares are as our DFT code divides it among the atoms, and another division would give other shares.", "caution": "Some of these results are doubtful; see the notes after them.", "zero_of_the_shifts": "The blank only adds HfO₂ to HfO₂, which should shift nothing, yet its vacuum step lies 0.26 ± 0.05 V from that of the stack with no layer, for an unknown cause. So the zero of these shifts is unsure by about that much, and those from the blank were mostly more negative than the measured ones. This layer's mean shift is negative from the blank and positive from the stack with no layer, so the calculation doesn't show which way it moves a threshold.", "threshold_shift_of_all_cells_V": {"mean": -0.208, "standard_error": 0.063, "cells": 125, "mean_from_the_stack_with_no_layer": 0.048}, "r2SCAN": {"vacuum_step_hafnia_less_silica_eV": -1.203, "slab_gap_eV": 3.602, "highest_filled_state_shares": {"O": 0.95, "Si": 0.0, "Hf": 0.05, "W": 0.0, "Tb": 0.0}, "lowest_empty_state_shares": {"O": 0.38, "Si": 0.01, "Hf": 0.01, "W": 0.55, "Tb": 0.04}, "threshold_shift_V": -0.258, "largest_force_left_eV_per_angstrom": 0.114, "dopants": {"Tb": {"effective_coordination_number": 5.44, "oxygen_bond_angstrom": 2.317, "share_of_its_oxygens_on_Si": 0.36, "share_of_its_oxygens_on_Hf": 0.32}, "W": {"effective_coordination_number": 4.43, "oxygen_bond_angstrom": 1.825, "share_of_its_oxygens_on_Si": 0.17, "share_of_its_oxygens_on_Hf": 0.39}}, "Si_O_Si_bridges": 44, "oxygens_on_one_Si": 8, "O_O_bonds": 0}, "structure_from_the_learned_potentials": {"cell_angstrom": [10.5, 10.5, 30.0], "elements": "O Si O O O O O O O O O O O Si Si Si O O Si Si O O O O Si Si O Si Si O Si O Si O O O O Si O Si Si O O O Si O O O O O Si O O O O O O O Si O Si O Si O O Si Si Si Si O O O Hf O O Hf Hf O O O O O O O O O O O O Hf O O O Hf O Hf O O O O O O Hf O Hf O O Hf Hf Hf O O Hf O O O Hf Hf O O O O Hf O Hf Hf O Hf O Hf O Hf O O Hf Hf O O O Hf O O O Hf W Tb W W O O O O W O O O O O Tb O O O O O Tb Tb O O O O", "tags": "01100111000100001100110111110001100100111000001010010110000111100011001111121122222111212221111211212221112211212222112211212122112221122211121211111111111111111111111111", "positions_angstrom": [[9.02, 7.674, 6.071], [7.827, 7.274, 11.744], [6.173, 7.482, 11.875], [6.569, 7.898, 8.68], [5.704, 0.952, 7.722], [4.185, 5.918, 12.678], [8.185, 5.736, 12.048], [2.796, 1.744, 9.629], [7.184, 9.766, 6.133], [5.627, 4.313, 5.505], [6.888, 3.154, 7.389], [1.308, 2.963, 11.342], [9.786, 10.264, 6.03], [10.114, 6.482, 6.409], [3.222, 9.884, 6.351], [6.782, 3.162, 5.761], [8.355, 8.211, 12.914], [0.085, 9.37, 12.296], [4.653, 4.762, 6.77], [9.652, 3.538, 6.045], [5.613, 5.722, 10.264], [3.684, 7.301, 10.492], [3.261, 10.345, 7.903], [5.871, 2.796, 9.763], [7.489, 4.821, 13.189], [2.24, 6.768, 9.972], [1.15, 7.37, 11.056], [1.228, 8.188, 12.463], [9.175, 4.836, 8.667], [6.327, 1.685, 5.27], [5.993, 0.391, 6.198], [7.138, 9.877, 10.478], [3.083, 10.0, 11.492], [0.166, 2.249, 5.904], [3.303, 5.57, 6.346], [0.358, 4.912, 12.532], [5.41, 5.811, 7.736], [2.508, 6.942, 6.763], [4.611, 9.98, 11.021], [5.671, 2.793, 11.36], [7.742, 8.8, 9.398], [2.224, 7.022, 8.355], [3.272, 8.268, 6.27], [9.987, 6.098, 8.001], [8.67, 9.215, 6.561], [1.891, 0.118, 5.729], [8.494, 7.702, 10.343], [4.352, 3.371, 7.607], [6.181, 1.38, 11.89], [10.084, 5.055, 5.598], [0.534, 0.724, 6.433], [9.898, 4.407, 10.065], [1.067, 7.062, 6.051], [2.079, 9.85, 10.194], [8.61, 3.94, 13.946], [8.748, 9.251, 8.183], [8.274, 3.358, 5.189], [9.363, 3.619, 7.628], [5.638, 2.512, 8.195], [4.06, 3.077, 11.645], [6.067, 10.265, 11.717], [8.153, 0.216, 16.745], [0.714, 4.436, 10.996], [4.597, 10.316, 5.63], [0.81, 0.624, 8.062], [6.348, 6.304, 8.936], [2.725, 2.236, 11.179], [4.843, 6.587, 11.405], [2.168, 0.381, 8.952], [7.698, 5.417, 8.931], [2.414, 6.705, 16.948], [1.937, 5.18, 10.22], [1.362, 7.962, 15.895], [2.381, 9.658, 16.16], [7.257, 8.861, 21.226], [2.009, 0.837, 24.378], [2.231, 10.032, 20.586], [6.567, 5.718, 14.186], [3.758, 7.236, 24.81], [3.758, 10.043, 24.75], [7.257, 10.045, 24.758], [7.26, 1.986, 24.809], [3.758, 4.794, 24.756], [5.34, 9.579, 18.618], [2.1, 3.548, 14.4], [3.302, 3.076, 17.838], [8.998, 4.84, 22.802], [1.61, 4.458, 19.025], [9.007, 7.562, 22.994], [9.008, 0.84, 24.38], [5.507, 10.088, 22.797], [7.084, 0.755, 20.557], [5.86, 2.776, 15.14], [5.561, 9.879, 20.654], [0.311, 9.384, 21.031], [2.009, 6.088, 24.383], [5.483, 2.078, 18.999], [8.672, 9.078, 18.97], [8.997, 10.089, 22.796], [4.005, 0.722, 20.791], [7.256, 4.796, 24.764], [5.507, 4.84, 22.801], [5.51, 0.839, 24.382], [4.813, 8.663, 16.077], [5.415, 5.238, 20.598], [9.328, 1.381, 19.75], [3.758, 1.984, 24.808], [0.259, 3.425, 23.282], [0.283, 2.736, 19.21], [1.657, 5.383, 20.805], [2.006, 4.836, 22.8], [3.5, 6.065, 19.976], [3.76, 8.674, 23.279], [2.009, 2.309, 22.991], [5.508, 7.561, 22.997], [2.006, 10.085, 22.795], [3.288, 5.22, 17.984], [8.844, 5.248, 20.732], [0.256, 10.044, 24.748], [0.259, 7.236, 24.808], [0.555, 1.993, 17.439], [4.272, 0.951, 16.752], [0.259, 8.673, 23.278], [10.231, 8.283, 16.938], [7.258, 3.43, 23.285], [8.873, 10.094, 20.68], [7.26, 7.238, 24.811], [3.759, 3.425, 23.282], [0.002, 6.385, 20.672], [7.496, 2.43, 19.444], [0.26, 1.985, 24.807], [9.007, 6.09, 24.386], [5.511, 2.312, 22.996], [7.128, 6.206, 20.509], [5.296, 3.044, 17.093], [5.509, 6.089, 24.386], [9.008, 2.313, 22.994], [0.257, 4.794, 24.753], [3.784, 8.777, 21.18], [3.63, 2.362, 19.746], [3.833, 3.729, 21.145], [2.008, 7.559, 22.993], [0.339, 3.762, 21.19], [7.258, 8.678, 23.282], [0.353, 4.078, 14.235], [1.595, 1.35, 15.823], [8.534, 9.013, 17.173], [4.074, 9.754, 17.29], [7.198, 7.91, 16.905], [7.327, 2.812, 17.402], [5.252, 4.653, 18.712], [8.547, 0.692, 13.554], [9.433, 9.708, 13.742], [8.533, 8.821, 15.102], [6.109, 9.687, 13.208], [0.208, 5.302, 15.421], [10.312, 2.457, 14.916], [9.042, 3.953, 19.223], [6.462, 8.03, 14.555], [6.366, 3.874, 12.372], [2.761, 9.596, 18.66], [0.999, 7.55, 13.933], [1.749, 1.49, 19.986], [0.247, 10.2, 14.857], [4.574, 4.385, 14.151], [7.99, 2.164, 15.381], [2.699, 8.882, 12.572], [4.388, 4.753, 16.269], [2.722, 0.946, 12.169], [7.106, 3.675, 21.039]]}, "structure_after_r2SCAN": {"cell_angstrom": [10.5, 10.5, 30.0], "elements": "O Si O O O O O O O O O O O Si Si Si O O Si Si O O O O Si Si O Si Si O Si O Si O O O O Si O Si Si O O O Si O O O O O Si O O O O O O O Si O Si O Si O O Si Si Si Si O O O Hf O O Hf Hf O O O O O O O O O O O O Hf O O O Hf O Hf O O O O O O Hf O Hf O O Hf Hf Hf O O Hf O O O Hf Hf O O O O Hf O Hf Hf O Hf O Hf O Hf O O Hf Hf O O O Hf O O O Hf W Tb W W O O O O W O O O O O Tb O O O O O Tb Tb O O O O", "tags": "01100111000100001100110111110001100100111000001010010110000111100011001111121122222111212221111211212221112211212222112211212122112221122211121211111111111111111111111111", "positions_angstrom": [[9.02, 7.674, 6.071], [7.85, 7.236, 11.702], [6.206, 7.507, 11.789], [6.569, 7.898, 8.68], [5.704, 0.952, 7.722], [4.194, 6.045, 12.664], [8.161, 5.681, 11.933], [2.789, 1.749, 9.623], [7.184, 9.766, 6.133], [5.627, 4.313, 5.505], [6.888, 3.154, 7.389], [1.318, 2.983, 11.36], [9.786, 10.264, 6.03], [10.114, 6.482, 6.409], [3.222, 9.884, 6.351], [6.782, 3.162, 5.761], [8.409, 8.092, 12.905], [-0.006, 9.42, 12.187], [4.653, 4.762, 6.77], [9.652, 3.538, 6.045], [5.582, 5.718, 10.245], [3.678, 7.343, 10.466], [3.261, 10.345, 7.903], [5.881, 2.805, 9.746], [7.506, 4.791, 13.118], [2.244, 6.78, 9.958], [1.107, 7.396, 10.968], [1.112, 8.226, 12.368], [9.175, 4.836, 8.667], [6.327, 1.685, 5.27], [5.993, 0.391, 6.198], [7.137, 9.882, 10.451], [3.063, 9.99, 11.488], [0.166, 2.249, 5.904], [3.303, 5.57, 6.346], [0.375, 5.007, 12.459], [5.41, 5.811, 7.736], [2.508, 6.942, 6.763], [4.591, 9.911, 11.028], [5.665, 2.773, 11.332], [7.746, 8.798, 9.392], [2.224, 7.022, 8.355], [3.272, 8.268, 6.27], [9.987, 6.098, 8.001], [8.67, 9.215, 6.561], [1.891, 0.118, 5.729], [8.52, 7.707, 10.315], [4.352, 3.371, 7.607], [6.121, 1.351, 11.844], [10.084, 5.055, 5.598], [0.534, 0.724, 6.433], [9.923, 4.391, 10.039], [1.067, 7.062, 6.051], [2.067, 9.854, 10.185], [8.65, 3.927, 13.85], [8.748, 9.251, 8.183], [8.274, 3.358, 5.189], [9.363, 3.619, 7.628], [5.638, 2.512, 8.195], [4.057, 3.098, 11.62], [6.057, 10.237, 11.685], [8.001, 0.271, 16.676], [0.736, 4.453, 10.964], [4.597, 10.316, 5.63], [0.81, 0.624, 8.062], [6.348, 6.304, 8.936], [2.725, 2.238, 11.173], [4.852, 6.644, 11.36], [2.168, 0.381, 8.952], [7.698, 5.417, 8.931], [2.27, 6.829, 16.701], [1.975, 5.186, 10.211], [1.208, 8.163, 15.714], [2.286, 9.81, 15.982], [6.919, 9.198, 20.952], [1.726, 1.2, 24.106], [1.96, 10.349, 20.338], [6.586, 5.687, 14.101], [3.476, 7.599, 24.538], [3.475, 10.406, 24.479], [6.974, 10.408, 24.486], [6.977, 2.349, 24.537], [3.476, 5.156, 24.484], [5.206, 9.661, 18.432], [2.181, 3.662, 14.29], [3.02, 2.967, 17.359], [8.716, 5.203, 22.53], [1.574, 4.464, 18.78], [8.725, 7.924, 22.723], [8.725, 1.202, 24.109], [5.224, 10.451, 22.525], [6.888, 1.098, 20.502], [5.886, 2.779, 14.966], [5.265, 10.362, 20.384], [0.046, 9.67, 20.812], [1.726, 6.451, 24.111], [5.215, 2.004, 18.811], [8.544, 9.147, 18.845], [8.715, 10.452, 22.525], [3.641, 1.121, 20.66], [6.974, 5.159, 24.492], [5.225, 5.203, 22.53], [5.227, 1.201, 24.11], [4.627, 8.599, 15.936], [5.181, 5.48, 20.347], [9.051, 1.614, 19.499], [3.476, 2.347, 24.536], [-0.023, 3.787, 23.011], [-0.026, 2.962, 18.95], [1.509, 5.58, 20.487], [1.724, 5.198, 22.528], [3.312, 6.299, 19.578], [3.478, 9.036, 23.008], [1.727, 2.672, 22.719], [5.226, 7.924, 22.725], [1.723, 10.447, 22.523], [3.115, 5.304, 17.636], [8.651, 5.547, 20.432], [-0.026, 10.406, 24.476], [-0.023, 7.599, 24.536], [0.078, 2.246, 17.154], [4.347, 0.94, 16.406], [-0.024, 9.036, 23.007], [10.08, 8.329, 16.813], [6.976, 3.792, 23.014], [8.598, 10.338, 20.445], [6.977, 7.6, 24.539], [3.477, 3.788, 23.01], [-0.145, 6.594, 20.248], [7.227, 2.672, 19.299], [-0.022, 2.347, 24.536], [8.725, 6.453, 24.114], [5.228, 2.674, 22.725], [6.886, 6.427, 20.104], [5.144, 2.953, 16.83], [5.227, 6.452, 24.114], [8.726, 2.676, 22.722], [-0.025, 5.157, 24.482], [3.528, 9.147, 20.911], [3.365, 2.668, 19.447], [3.476, 4.049, 20.906], [1.726, 7.921, 22.721], [0.064, 4.061, 20.904], [6.976, 9.041, 23.011], [0.398, 4.068, 14.108], [1.627, 1.576, 15.92], [8.381, 9.053, 17.057], [3.989, 9.82, 17.079], [7.062, 7.912, 16.817], [7.132, 2.899, 17.276], [4.869, 4.477, 18.612], [8.516, 0.761, 13.466], [9.318, 9.729, 13.645], [8.338, 8.936, 15.01], [6.158, 9.662, 13.164], [0.135, 5.129, 15.427], [10.451, 2.374, 14.578], [8.763, 4.197, 18.986], [6.369, 7.961, 14.512], [6.373, 3.852, 12.313], [2.624, 9.958, 18.424], [0.841, 7.556, 13.816], [1.48, 1.759, 19.641], [0.125, 10.098, 14.797], [4.535, 4.361, 13.959], [8.075, 2.208, 15.364], [2.595, 8.891, 12.553], [4.356, 4.766, 16.09], [2.749, 0.95, 12.152], [6.814, 3.979, 20.819]]}, "notes_on_the_results": {"known_limit": "Where our DFT code holds a lanthanide's 4f shell in the core, it uses pslibrary's PAW files with an added f projector. That projector was set by agreement with VASP, so a repeat in VASP isn't wholly independent. "}, "run_times": ["melt and quench of 2 cells with the learned potential PET-MAD, 64 runs (170 atoms): 2,822 to 5,839 s each on 4 vCPUs (AMD EPYC, Intel Xeon).", "r²SCAN relaxation in our DFT code, 128 runs (170 atoms): 163 to 1,241 s each on 16 vCPUs (AMD EPYC, Intel Xeon).", "HSE06 single point in our DFT code, 3 runs (170 atoms): 606 to 1,069 s each on 16 vCPUs (AMD EPYC, Intel Xeon)."]}